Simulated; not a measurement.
{"material": "amorphous Ti₆₁Hf₃₂Al₇ oxide", "family": "amorphous high-κ oxides", "design": {"base": "Ti", "second": "Al", "second_percent": 7, "third": "Hf", "third_percent": 32, "fourth": null, "fourth_percent": 0, "nitrogen": 0}, "nominal_atomic_percent": {"Al": 2.36, "Hf": 10.79, "O": 66.27, "Ti": 20.57}, "method": "One cell of this glass, which learned potentials quenched from the melt and DFT then relaxed. One cell's values scatter about the glass's. Springs kept the hot anions from pairing. So fast a quench leaves more disorder than a real glass has, and the composition may really crystallise or unmix. VASP then calculated the cells in r²SCAN+rVV10 at one k-point, without spin. A cell counts as relaxed if no force is over 0.15 eV/Å. A learned potential proposes how the ions follow a strain or a field, and directions in which it slides are pinned. That can leave one cell's modulus a fifth too high. The moduli are Voigt's averages, an upper bound. Neighbours are counted within 1.32 times the cation's usual distance to its three nearest anions, and their means are over the cations. The mean bond length averages each kind of bond's median. The formation energy is from the elements' crystals and molecules, whose runs had their own cutoff and k-meshes, with no correction. The electrons' responses are plain r²SCAN's. The spectrum is of independent electrons on a finer mesh, with the empty bands raised by HSE06's shift. Tauc's line is fitted where α is 30,000 to 200,000 per cm, and no gap is given where it ends well below the cells' lowest transitions. The index is at 633 nm, from ε∞ in a finite field, with that spectrum's dispersion.", "check_against_measurements": {"summary": "Against measurements on dense films and bulk glasses of oxides and oxynitrides, this method's mean error, and its root-mean-square error in a change, were: density 1% low and 5% (45 cases); Young's modulus 18% low and 21% (29 cases); index 1% high and 3% (34 cases); dielectric constant κ 3% low and 37% (76 cases); Tauc gap 13% low and 23% (31 cases, and 1 with no value). Over amorphous materials of all sorts, they were 1% high and 2% for 50 bond lengths, and 1% high and 13% for 53 coordination numbers. No formation energy or thermal conductivity was compared.", "properties": {"density": {"bar": "met", "least_change_taken_as_resolved": "12%"}, "Young's modulus": {"bar": "missed, with an error in a change of 21% (23% among films), against a bar of 11% and 64% for predicting no change", "least_change_taken_as_resolved": "26%"}, "refractive index": {"bar": "missed, with an error in a change of 4.1% among films, against a bar of 3.5% and 19% for predicting no change", "least_change_taken_as_resolved": "7%"}, "dielectric constant κ": {"bar": "missed, with an error in a change of 37% (45% among films), against a bar of 15% and 90% for predicting no change", "least_change_taken_as_resolved": "57%"}, "Tauc gap": {"bar": "missed, with an error in a change of 23%, against a bar of 9% and 39% for predicting no change", "least_change_taken_as_resolved": "26%"}, "mean bond length": {"bar": "missed, with an error in a change of 2.7% among films, against a bar of 2% and 22% for predicting no change", "least_change_taken_as_resolved": "4%"}, "mean coordination number": {"bar": "missed, with an error in a change of 13% (15% among films), against a bar of 10% and 69% for predicting no change", "least_change_taken_as_resolved": "17%"}}}, "atoms_in_the_cell": {"Al": 4, "Hf": 10, "O": 66, "Ti": 20}, "density_g_per_cm3": 5.686, "youngs_modulus_gpa": 131.111, "mean_coordination": 5.676, "mean_bond_length_angstrom": 1.98, "formation_energy_ev_per_atom": -3.405, "static_dielectric_constant": 26.328, "refractive_index": 2.256, "tauc_gap_ev": 4.047, "bulk_modulus_gpa": 102.243, "shear_modulus_gpa": 50.966, "electronic_dielectric_constant": 4.844, "hse06_gap_between_levels_at_gamma_ev": 4.015, "failures": [], "structure_from_the_learned_potential": {"cubic_cell_side_angstrom": 10.439, "positions_angstrom": {"Al": [[6.831, 9.454, 2.657], [4.906, 7.297, 3.876], [8.411, 7.206, 8.477], [2.436, 5.575, 4.397]], "Hf": [[5.45, 4.17, 2.338], [8.775, 1.454, 2.254], [3.024, 9.015, 5.432], [3.477, 3.308, 10.432], [6.369, 1.677, 0.005], [6.958, 8.405, 5.892], [5.615, 0.623, 7.273], [0.724, 7.502, 1.434], [0.953, 4.044, 2.071], [8.238, 6.808, 2.752]], "O": [[3.855, 4.381, 4.508], [6.826, 4.667, 6.917], [6.442, 3.961, 4.222], [9.546, 3.443, 2.677], [8.124, 5.926, 9.616], [8.42, 5.74, 4.369], [9.34, 4.09, 8.125], [3.786, 0.58, 8.089], [5.045, 6.196, 2.509], [10.015, 0.305, 5.587], [1.808, 10.17, 6.736], [4.543, 2.265, 3.082], [5.395, 7.328, 10.413], [2.718, 7.481, 1.465], [8.188, 8.621, 9.559], [7.041, 7.428, 7.491], [6.053, 2.299, 8.494], [9.889, 8.05, 2.907], [9.926, 9.626, 8.026], [0.293, 0.571, 2.801], [5.306, 1.952, 5.74], [7.348, 5.133, 1.815], [1.949, 2.449, 1.115], [3.298, 7.046, 4.767], [7.409, 10.227, 6.746], [9.018, 8.495, 5.423], [0.236, 1.868, 7.891], [8.371, 10.147, 3.204], [5.941, 0.186, 3.734], [9.767, 3.926, 5.605], [8.567, 1.127, 8.916], [3.389, 4.572, 1.608], [7.468, 8.203, 1.494], [10.033, 1.453, 0.462], [8.1, 2.015, 4.184], [5.7, 6.566, 5.349], [3.239, 5.652, 9.75], [7.837, 0.281, 0.713], [6.658, 8.054, 3.79], [8.018, 2.29, 6.688], [5.493, 9.778, 1.448], [1.711, 3.055, 3.664], [3.189, 8.5, 9.381], [2.607, 2.997, 8.68], [1.377, 5.767, 2.986], [1.089, 8.771, 4.774], [9.73, 6.018, 1.479], [4.093, 8.876, 3.551], [6.85, 2.29, 2.009], [3.083, 0.518, 4.327], [0.007, 4.01, 0.142], [2.862, 10.232, 1.43], [0.187, 9.416, 0.63], [4.981, 9.318, 6.207], [5.45, 3.717, 0.361], [1.527, 5.054, 5.803], [1.871, 0.517, 9.618], [1.838, 7.749, 7.093], [4.351, 1.481, 0.191], [1.317, 5.192, 8.145], [2.538, 2.458, 6.277], [0.735, 7.159, 9.875], [9.766, 6.902, 7.327], [4.184, 4.899, 7.131], [5.79, 10.19, 9.33], [8.008, 3.195, 10.052]], "Ti": [[3.97, 6.431, 0.837], [9.256, 10.079, 9.914], [2.011, 1.202, 7.745], [10.362, 5.178, 6.92], [6.422, 8.74, 0.035], [2.133, 6.996, 8.835], [9.056, 0.804, 7.022], [2.605, 4.154, 7.192], [6.25, 1.932, 4.163], [3.576, 10.209, 9.826], [1.241, 0.641, 1.169], [8.594, 4.855, 0.44], [4.167, 0.083, 2.8], [7.499, 3.424, 7.958], [5.437, 4.878, 5.743], [9.984, 9.605, 4.055], [3.124, 2.457, 4.474], [9.87, 2.675, 9.4], [8.6, 3.928, 4.333], [0.234, 8.69, 6.607]]}}, "structure_relaxed_by_dft": {"cubic_cell_side_angstrom": 10.448, "positions_angstrom": {"Al": [[6.847, 9.474, 2.649], [4.911, 7.306, 3.873], [8.397, 7.199, 8.494], [2.442, 5.594, 4.4]], "Hf": [[5.47, 4.16, 2.328], [8.779, 1.456, 2.251], [3.036, 9.039, 5.423], [3.491, 3.329, 10.421], [6.386, 1.685, 0.0], [6.963, 8.417, 5.895], [5.613, 0.613, 7.297], [0.723, 7.514, 1.425], [0.965, 4.03, 2.069], [8.256, 6.832, 2.78]], "O": [[3.843, 4.382, 4.526], [6.836, 4.672, 6.894], [6.437, 3.955, 4.229], [9.559, 3.439, 2.685], [8.099, 5.917, 9.627], [8.434, 5.724, 4.379], [9.345, 4.099, 8.137], [3.786, 0.598, 8.11], [5.039, 6.19, 2.517], [10.017, 0.302, 5.595], [1.836, 10.187, 6.734], [4.552, 2.269, 3.092], [5.396, 7.34, 10.434], [2.721, 7.492, 1.476], [8.199, 8.617, 9.574], [7.037, 7.438, 7.499], [6.068, 2.301, 8.494], [9.91, 8.068, 2.917], [9.941, 9.642, 8.039], [0.298, 0.563, 2.786], [5.298, 1.945, 5.757], [7.358, 5.147, 1.839], [1.947, 2.453, 1.075], [3.301, 7.068, 4.769], [7.414, 10.245, 6.751], [9.02, 8.492, 5.436], [0.219, 1.857, 7.92], [8.388, 10.152, 3.206], [5.957, 0.197, 3.722], [9.805, 3.916, 5.62], [8.551, 1.122, 8.931], [3.401, 4.559, 1.609], [7.469, 8.203, 1.501], [10.034, 1.442, 0.445], [8.104, 2.009, 4.187], [5.702, 6.579, 5.35], [3.258, 5.634, 9.771], [7.839, 0.276, 0.723], [6.664, 8.074, 3.793], [8.037, 2.315, 6.7], [5.497, 9.796, 1.44], [1.718, 3.028, 3.649], [3.193, 8.506, 9.396], [2.601, 3.0, 8.673], [1.384, 5.756, 2.979], [1.08, 8.772, 4.805], [9.72, 6.048, 1.47], [4.112, 8.889, 3.549], [6.87, 2.311, 2.001], [3.105, 0.518, 4.326], [10.431, 4.011, 0.162], [2.874, 10.263, 1.426], [0.19, 9.417, 0.619], [4.983, 9.339, 6.213], [5.47, 3.713, 0.354], [1.538, 5.074, 5.81], [1.871, 0.509, 9.624], [1.827, 7.746, 7.112], [4.362, 1.495, 0.17], [1.315, 5.183, 8.16], [2.52, 2.456, 6.278], [0.751, 7.152, 9.883], [9.764, 6.898, 7.365], [4.188, 4.913, 7.144], [5.797, 10.2, 9.34], [8.015, 3.199, 10.056]], "Ti": [[3.974, 6.439, 0.848], [9.281, 10.081, 9.902], [2.004, 1.206, 7.755], [10.37, 5.183, 6.938], [6.434, 8.746, 0.035], [2.153, 6.994, 8.843], [9.053, 0.81, 7.033], [2.607, 4.159, 7.18], [6.253, 1.941, 4.189], [3.592, 10.223, 9.838], [1.251, 0.655, 1.141], [8.586, 4.87, 0.461], [4.188, 0.088, 2.796], [7.492, 3.446, 7.966], [5.431, 4.891, 5.744], [10.006, 9.636, 4.052], [3.126, 2.455, 4.485], [9.855, 2.689, 9.413], [8.623, 3.913, 4.357], [0.233, 8.686, 6.612]]}}, "run_times": ["melt and quench on the learned potential PET-MAD-S 1.6 (with VASP's single points, to correct its pressure), 6 runs (98 to 101 atoms): 4,469 to 8,261 s each on 4 vCPUs (AMD EPYC, Intel Xeon).", "r²SCAN+rVV10 relaxation in VASP, 6 runs (98 to 101 atoms): 363 to 2,299 s each on 16 vCPUs (AMD EPYC, Intel Xeon).", "r²SCAN response to a field in VASP, 4 runs (98 to 101 atoms): 1,411 to 3,156 s each on 16 vCPUs (AMD EPYC, Intel Xeon).", "r²SCAN+rVV10 force constants in VASP, 4 runs (98 to 101 atoms): 715 to 902 s each on 16 vCPUs (AMD EPYC).", "r²SCAN+rVV10 elastic constants in VASP, 6 runs (98 to 101 atoms): 1,383 to 4,381 s each on 16 vCPUs (AMD EPYC, Intel Xeon).", "HSE06 levels in VASP, 4 runs (98 to 101 atoms): 243 to 471 s each on 16 vCPUs (AMD EPYC, Intel Xeon).", "r²SCAN optical spectrum in VASP, 4 runs (98 to 101 atoms): 750 to 1,093 s each on 16 vCPUs (AMD EPYC)."]}